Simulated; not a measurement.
{"material": "amorphous Sn₇₃Ga₁₇In₁₀ oxide", "nominal_atomic_percent": {"Ga": 5.93, "In": 3.49, "O": 65.1, "Sn": 25.48}, "how_its_cells_were_made": "The learned potential PET-MAD-S 1.6 cooled 6 melts of about 101 atoms (starting temperature 3200 to 3700 K) at 71 to 240 K/ps, with its pressure corrected to DFT's, to 45% of their starting temperature, and then to 300 K in a few ps. VASP, in r²SCAN+rVV10 without spin, then relaxed each glass's atoms and volume at 0 K. Springs kept the hot anions from pairing. So fast a quench leaves more disorder than a real glass has, and the composition may really crystallise or unmix.", "cell": "Number 4 of 6. One cell's values scatter about the glass's.", "atoms_in_the_cell": {"Ga": 6, "In": 4, "O": 65, "Sn": 25}, "structure": {"method": "A learned potential's quench, last relaxed in r²SCAN+rVV10 by our DFT code.", "cubic_cell_side_angstrom": 10.706, "positions_angstrom": {"Ga": [[7.52, 10.27, 0.24], [10.25, 3.06, 6.8], [2.77, 9.15, 1.64], [9.05, 7.49, 1.08], [2.1, 8.82, 8.65], [8.7, 6.14, 6.38]], "In": [[3.63, 0.76, 9.8], [9.36, 4.54, 1.61], [10.32, 1.39, 1.07], [7.83, 8.56, 8.57]], "O": [[8.16, 8.51, 10.59], [4.65, 5.39, 8.32], [2.93, 4.65, 6.49], [1.05, 8.42, 1.39], [3.26, 2.03, 0.7], [2.59, 4.86, 0.35], [0.97, 2.66, 2.18], [8.67, 2.58, 1.55], [4.32, 8.09, 8.38], [10.63, 3.63, 0.05], [9.12, 4.62, 7.34], [10.03, 0.69, 3.09], [9.35, 0.14, 10.43], [2.95, 9.41, 10.25], [9.67, 4.12, 3.6], [6.5, 0.16, 4.62], [0.36, 5.8, 2.18], [2.07, 7.89, 6.89], [8.02, 6.15, 1.93], [1.78, 7.01, 9.26], [6.12, 9.48, 9.69], [6.2, 3.43, 8.4], [6.45, 8.76, 6.89], [6.91, 6.13, 5.74], [8.42, 10.69, 7.79], [3.53, 3.85, 2.97], [7.05, 6.51, 8.49], [1.88, 1.74, 4.49], [5.54, 6.42, 0.22], [3.95, 9.88, 5.69], [0.35, 9.47, 8.19], [0.77, 1.56, 7.24], [10.11, 6.36, 10.53], [5.3, 5.78, 3.21], [6.5, 2.96, 3.32], [5.32, 0.85, 8.38], [9.28, 2.4, 8.47], [2.91, 10.5, 7.98], [2.31, 6.16, 4.21], [3.23, 2.7, 8.87], [9.45, 1.88, 5.51], [6.62, 8.38, 3.48], [0.56, 3.86, 5.44], [6.99, 1.79, 6.4], [5.59, 3.84, 0.62], [3.33, 7.15, 1.09], [3.63, 8.81, 3.32], [0.69, 7.95, 4.29], [6.87, 0.21, 1.87], [1.35, 9.91, 5.41], [5.27, 3.94, 5.59], [9.17, 7.69, 7.29], [9.08, 6.49, 4.57], [6.96, 1.38, 10.36], [4.64, 9.62, 1.24], [1.81, 10.65, 2.29], [0.24, 6.32, 6.27], [8.08, 4.5, 10.32], [1.07, 1.27, 10.07], [4.31, 6.91, 5.6], [4.04, 1.85, 6.23], [9.22, 8.76, 2.33], [4.47, 1.03, 3.35], [0.91, 4.37, 8.53], [9.41, 9.57, 5.14]], "Sn": [[0.1, 9.52, 3.13], [4.9, 9.88, 7.43], [3.92, 5.08, 4.62], [2.8, 8.22, 4.98], [1.78, 5.9, 7.51], [0.27, 5.68, 4.23], [5.48, 9.89, 3.1], [6.28, 5.02, 9.68], [7.18, 6.58, 3.72], [5.58, 6.84, 7.12], [7.24, 1.73, 8.42], [2.75, 1.8, 2.64], [9.71, 4.66, 9.27], [10.69, 2.44, 4.0], [6.74, 2.26, 1.5], [1.84, 3.19, 10.24], [4.73, 8.21, 10.46], [1.37, 6.59, 0.6], [5.62, 2.04, 4.82], [4.37, 3.51, 7.44], [2.35, 0.73, 6.18], [4.32, 5.2, 1.51], [8.21, 0.3, 5.67], [0.0, 8.53, 6.28], [10.37, 0.6, 8.72]]}}, "density": {"method": "The volume that VASP's r²SCAN+rVV10 gave after the learned potential's quench.", "known_error": "It was 4% from the measured density (root mean square) in 45 oxide glasses and dense films.", "g_per_cm3": 6.61}, "thermal_conductivity": {"method": "Calculated by the harmonic theory of Allen and Feldman, in r²SCAN+rVV10 without spin, by our plane-wave PAW DFT code. That relaxed the cell's atoms again at its volume, to 0.003 eV/Å, and found its force constants by perturbation theory, at 500 eV and Γ. They were interpolated to 4×4×4 wavevectors, with the long-ranged forces of the Born charges. A mode's diffusivity sums its couplings to the others by the heat flux, and we gave that sum's delta function a Gaussian's standard deviation of 1.1 meV, which is four spacings of the lower half of the modes. The modes have Bose–Einstein statistics, and the structure is frozen at every temperature. Anharmonicity, the long free paths of sound waves, any electrons' heat and a film's interfaces are left out.", "known_error": "It usually reads low, and it failed its check on films. For about 55 bulk oxide glasses at room temperature, it gave a median 0.8 of the measured value, and 0.65 to 1.1 for eight in ten. About a quarter of those were measured as diffusivities, which we multiplied by our own heat capacities. For 19 oxide and nitride films the median was 0.8 too, but that range was 0.5 to 1.6, and it predicted the changes between one laboratory's films no better than assuming none. In–Zn and In–Ga–Zn oxides read 0.45 to 0.75, and no oxide of Hf or Zr could be checked. Other temperatures are nearly unchecked, and the cold values can be much lower still, as Si₃N₄'s was at 100 K.", "at_300_k_w_per_m_k": 0.836, "along_x_y_and_z_at_300_k_w_per_m_k": [0.798, 0.821, 0.889], "by_temperature_w_per_m_k": {"100 K": 0.432, "150 K": 0.588, "200 K": 0.701, "250 K": 0.78, "300 K": 0.836, "400 K": 0.905, "500 K": 0.943, "600 K": 0.965}}, "dielectric_response": {"method": "Perturbation theory in r²SCAN+rVV10 by our DFT code, on a shifted 2×2×2 mesh, with the ions' part from the harmonic modes at Γ. One soft mode can dominate that part in a cell.", "known_error": "These weren't themselves checked against measurements. In 356 oxide cells both constants were a median 2% above those of a method in VASP, whose static constant erred by about 25% against measured oxides. That one was 1.6 to 1.8 times too high for five of nine films with much La or Zr, and only 0.4 to 0.6 of the four highest measured constants, those of Nb₂O₅, SrTa₂O₆, LaLuO₃ and a bismuth borate.", "electronic_dielectric_constant": 4.36, "static_dielectric_constant": 15.7, "mean_born_charges_e": {"Ga": 3.14, "In": 3.36, "O": -2.1, "Sn": 4.17}}, "notes_on_the_results": {"remarks": ["1 of the 6 melts showed Bragg peaks at first, and ended amorphous only when cooled again, faster."]}, "run_times": ["r²SCAN+rVV10 relaxation, perturbation theory with a field and Allen–Feldman sums in our DFT code (100 atoms): 597 s on 16 vCPUs (AMD EPYC)."]}